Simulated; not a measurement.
{"title": "Selective deposition: a molecule's loss from a full layer of OctPO₃H₂ [octylphosphonic acid] on amorphous SiO₂ with 4.1 OH per nm², by H₂ [hydrogen]", "notation": "A star marks what is bound to the surface. Where an atom or a bond is called the face's, it may be the layer's.", "scope": "Only a few sorts of loss were searched, and “the by-product” is whatever leaves the layer. No other isomer of what leaves was searched.", "series": [{"series": "Selective deposition: a molecule's loss from a layer of OctPO₃H₂ [octylphosphonic acid] on each surface, by H₂ [hydrogen]", "what_changes": "the surface"}, {"series": "Selective deposition: a molecule's loss from a layer of each inhibitor on amorphous SiO₂ with 4.1 OH per nm², by H₂ [hydrogen]", "what_changes": "the inhibitor"}, {"series": "Selective deposition: a molecule's loss from a layer of OctPO₃H₂ [octylphosphonic acid] on amorphous SiO₂ with 4.1 OH per nm², by each co-reactant", "what_changes": "the co-reactant"}], "method": {"slab": "The slab was cut from a glass that the learned potential PET-MAD-S 1.6 quenched from the melt, and that r²SCAN+rVV10 relaxed to zero stress. Its lower part is held, and the cut bonds there are capped with H or OH. That potential chose which silanols to condense, and annealed the top, and r²SCAN+rVV10 then chose among several forms. It carries a layer of PC₈H₁₈O₃ from OctPO₃H₂, held by O–Si bonds, in place of some of the face's OH (OctPO₃H₂ + OH* → PC₈H₁₈O₃* + H₂O), with 6 in the cell, or 4.1 per nm². Learned potentials proposed that packing, and it's full by our own criterion. For each sort of loss up to three molecules were tried, from the half that the potential finds better held (or the nearest pairs, for a disulfide), and the easiest is given. A weaker one may go sooner, and the last ones later. For this record DFT relaxed all but the 34 held atoms of the slab's 269 (Si₂₉P₆C₄₈H₁₁₄O₇₂), in a periodic cell of 12.05 by 12.04 Å at 91° (1.45 nm²) that is 37.5 Å high.", "dft": "Plane-wave PAW DFT, with a cutoff of 540 eV (around which the plane waves fade out), the Γ point alone, Gaussian smearing of 0.01 eV and a dipole correction. Each gas is one molecule in a box, at the same cutoff. Structures were converged on r²SCAN+rVV10's own forces, to 0.03 eV/Å unless a doubt says otherwise, by our optimiser, in which a learned potential only chooses the next point. Each energy is then a single point with a search for lower electronic states, magnetic ones included. The values in HSE06-D3(BJ), optB88-vdW, rev-vdW-DF2 and ωB97M-V are such single points on r²SCAN+rVV10's structures, and not those methods' own minima or saddles.", "search_for_poses": "The bound state is the lowest unreacted one that the searches for reactions met, so only places near the reacting sites were tried.", "search_for_reactions": "The sorts of reaction were chosen by rule, from the molecule's groups and the face's sites. Each was searched with the potential PET-MAD (PET-MAD-S 1.6, learned from r²SCAN without spin), with D3(BJ) added, from many docked starts at a few sites of each kind, by climbing from half-made bonds and by driving them. DFT followed the likeliest paths of the likeliest sorts, going by their tops and by how firmly their products are held. A product is its own path's, and a lower one may lie at another site. A saddle has a negative curvature in DFT, and was followed down on both sides. No barrier was searched for between the gas, the bound state and a path's own start. A lower path, or another reaction altogether, may exist.", "warnings": "The optimiser's points go through the program's interface for dynamics, which can warn of a trajectory's energy whenever the search jumps to an unrelated structure. A real change of electronic state at a given structure shows against its single point, and is then listed as a doubt.", "states": "All of these are r²SCAN+rVV10's, unless a key names another method. An atom's number is its place in the cell, and a bonded neighbour is any atom within about 1.3 times the sum of the covalent radii, which at a saddle can be a mere contact. Energies count from the surface before the step, with any arriving gas far away. An imaginary wavenumber is from DFT's curvature along a direction that the optimiser's model gave, so its size is a lower limit. A slab's gap and edges are those of the whole thin slab at its k-points, surface states and underside included, so they aren't the material's own. Where a molecule has no bound empty level, its LUMO is a state of its box. The dipole is the whole cell's, and is positive where its positive end is on top. Lists of vibrations hold the other atoms still, and so can give a smaller imaginary one. Positions are those of the molecule and the atoms that hold it, with the vacuum along +z."}, "known_errors": ["This method's transition states missed our check against measurements: r²SCAN+rVV10 put 18 of 19, mostly of small molecules on silicon and metals, lower against the gas than experiments do, and was off by 0.38 eV on average (76% of their mean size, or 3.7 decades in a rate at 250 °C), and rev-vdW-DF2 by 0.30 eV (59%). A second check judged r²SCAN+rVV10's mean errors by pass marks that we fixed beforehand. Its measurements are mostly of small molecules, and its desorptions mostly of weakly bound ones, near 200 K. The 55 free-energy barriers to desorption from metals were 22% off, mostly too high, which passes, but is no better than guessing one value for all (rev-vdW-DF2 was 30% off, mostly too low, and misses). Without Au and Ag r²SCAN+rVV10's error is 32%, which would miss. The 31 on bare oxides and graphite were 18% off, which passes (rev-vdW-DF2 was 29% off, and misses). The 20 prefactors of desorption were 1.5 decades off, mostly too high, which only just passes, but is no better than guessing one value for all. The 16 free-energy barriers to a first reaction on metals were 26% off, mostly too low, which misses (rev-vdW-DF2 was 26% off, mostly too low, and misses). The 14 free-energy barriers to a layer's decomposition on metals were 51% off, mostly too high, which misses, and is no better than guessing one value for all (rev-vdW-DF2 was 50% off, and misses). The worst was four times too high, in a perfect layer that left its fragments no free site, and 3 more layers gave no value. The 10 chances that a precursor reacts at a collision were 4.2 decades off, too high in 8, which misses, and is no better than guessing one value for all (rev-vdW-DF2 was 4.0 decades off, too high in 8, and misses). About half of those references are our estimates from the dose that saturates a face, whereas the calculation is for its best site. The 12 chances that H₂ or CH₄ reacts at a collision with a metal were 1.6 decades off, too high in 12, which passes (rev-vdW-DF2 was 1.0 decades off, too high in 10, and passes). The 43 full layers' densities were 27% off, which misses. On metals the outcome was right for 42 of 43 molecules that react on heating, and 18 of 27 that leave whole, which misses. Another 5 of its slowest cases hadn't ended. No rate was checked for a precursor of Mo, Ru or Hf, on a native oxide, or for any precursor on a layer.", "Outside the rates, energies are electronic ones, extrapolated to no smearing, with no zero-point, thermal or entropy terms and no spin–orbit coupling. They hold for this slab and coverage, and the slab's size wasn't varied for this case.", "The layer is one small, perfect patch, and its neighbours' rearranging adds noise to every energy. A molecule beside a gap, a step or an earlier loss may go much sooner. One that has made further bonds to the face or to its neighbours, which this layer leaves out, may go much later.", "These are calculated steps on ideal slabs, and no forecast of whether or where a film grows, even where the methods agree. A rule that we built on such steps called 22 of 50 published cases of selective deposition rightly (44%), where always saying “no selectivity” gets 25.", "The SiO₂ slab isn't in its lowest form. The values here count from the slab as it was prepared, unless they say otherwise."], "doubts": ["This is one patch of 1.5 nm² of one glass, whose sites differ from each other and from other patches'. It has strained small rings, and hollows about 5 Å deep.", "Some of these results are doubtful; see the notes after them."], "binding": {"value": {"quantity": "adsorption energy, which is negative where it binds. With its sign turned it's the barrier to desorption, if none lies in the way of adsorption", "eV": {"r²SCAN+rVV10": -0.13, "HSE06-D3(BJ)": -0.17, "optB88-vdW": -0.2, "rev-vdW-DF2": -0.16, "ωB97M-V": -0.17}, "agreement": "The slab's 5 methods with dispersion agree on the sign, and span 0.07 eV, or 54% of r²SCAN+rVV10's value."}, "held_by": "no bond or hydrogen bond, going by distances", "shortest_distances_Å": {"its H to the face's O": 2.31}, "states": {"the surface alone": {"bonded_neighbours_Å": {"O100": "P98 1.47", "H178": "C157 1.09"}, "bader_charges_e": {"O100": -1.53, "H178": 0.02}, "gap_eV": {"r²SCAN+rVV10": 5.64, "HSE06-D3(BJ)": 6.67}, "band_edges_from_the_vacuum_eV": {"r²SCAN+rVV10": {"highest_filled": -6.82, "lowest_empty": -1.18}, "HSE06-D3(BJ)": {"highest_filled": -7.59, "lowest_empty": -0.91}}, "dipole_e_Å": 0.08}, "the free molecule": {"bonded_neighbours_Å": {"H270": "H271 0.74", "H271": "H270 0.74"}, "bader_charges_e": {"H270": 0.0, "H271": 0.0}, "homo_lumo_gap_eV": {"r²SCAN+rVV10": 10.91, "HSE06-D3(BJ)": 11.49}}, "the bound molecule": {"bonded_neighbours_Å": {"O100": "P98 1.47", "H178": "C157 1.09", "H270": "H271 0.75", "H271": "H270 0.75"}, "bader_charges_e": {"O100": -1.53, "H178": 0.03, "H270": 0.06, "H271": -0.06, "sum over the atoms from the gas": 0.0}, "gap_eV": {"r²SCAN+rVV10": 5.7, "HSE06-D3(BJ)": 6.73}, "dipole_e_Å": 0.09}}, "vibrations": {"method": "r²SCAN+rVV10, harmonic, with imaginary wavenumbers written as negative", "moving_atoms": "H2", "zero_point_energy_less_the_reactants_eV": 0.09, "wavenumbers_per_cm": [4325, 399, 379, 314, 241, 175]}, "positions_Å": "P98 12.03 12.18 16.78; O100 11.87 10.72 16.80; C157 13.11 5.49 18.00; H178 13.51 6.48 17.73; H270 13.13 9.11 17.86; H271 13.60 8.68 18.26"}, "reactions": [{"sort": "the group's replacement by the co-reactant", "equation": "C₈H₁₈O₃P* + H₂ → OctPO₃H₂ + H* (path 1 of 2)", "reacting_bonds": {"where_the_path's_search_began": "at a Si atom bonded to five O, for the first molecule that was tried", "bonds_to_form": ["H271–O189", "H270–Si72"], "bonds_to_break": ["H270–H271", "O189–Si72"]}, "outcome": "One saddle was found on the path.", "values": [{"quantity": "barrier, from the bound molecule to the highest saddle", "eV": {"r²SCAN+rVV10": 1.53, "HSE06-D3(BJ)": 1.44, "optB88-vdW": 1.46, "rev-vdW-DF2": 1.34, "ωB97M-V": 1.74}, "agreement": "The slab's 5 methods with dispersion span 0.40 eV, or 26% of r²SCAN+rVV10's value."}, {"quantity": "energy of the highest saddle, from the reactants apart", "eV": {"r²SCAN+rVV10": 1.4, "HSE06-D3(BJ)": 1.27, "optB88-vdW": 1.26, "rev-vdW-DF2": 1.18, "ωB97M-V": 1.57}, "agreement": "The slab's 5 methods with dispersion agree on the sign, and span 0.39 eV, or 28% of r²SCAN+rVV10's value."}, {"quantity": "reaction energy with all the products on the surface, from the reactants apart", "eV": {"r²SCAN+rVV10": 0.67, "HSE06-D3(BJ)": 0.41, "optB88-vdW": 0.45, "rev-vdW-DF2": 0.38, "ωB97M-V": 0.68}, "agreement": "The slab's 5 methods with dispersion agree on the sign, and span 0.30 eV, or 45% of r²SCAN+rVV10's value."}, {"quantity": "reaction energy with the by-product in the gas, from the reactants apart", "eV": {"r²SCAN+rVV10": 2.44, "HSE06-D3(BJ)": 2.2, "optB88-vdW": 2.52, "rev-vdW-DF2": 1.98, "ωB97M-V": 2.55}, "agreement": "The slab's 5 methods with dispersion agree on the sign, and span 0.57 eV, or 23% of r²SCAN+rVV10's value."}, {"quantity": "desorption energy of the by-product, which includes the surface's relaxation afterwards, with no barrier searched for", "eV": {"r²SCAN+rVV10": 1.77, "HSE06-D3(BJ)": 1.79, "optB88-vdW": 2.07, "rev-vdW-DF2": 1.6, "ωB97M-V": 1.87}, "agreement": "The slab's 5 methods with dispersion agree on the sign, and span 0.47 eV, or 27% of r²SCAN+rVV10's value."}], "states": [{"state": "the path's start", "is": "a minimum", "energy_eV": -0.04, "lengths_Å": {"H271–O189": 2.76, "H270–Si72": 2.85, "H270–H271": 0.74, "O189–Si72": 1.69}}, {"state": "the saddle", "is": "a saddle", "energy_eV": 1.4, "lengths_Å": {"H271–O189": 1.44, "H270–Si72": 1.75, "H270–H271": 0.87, "O189–Si72": 2.59}, "angles_deg": {"H270–H271–O189": 165, "Si72–O189–H271": 47, "H271–H270–Si72": 88, "O189–Si72–H270": 60}, "imaginary_wavenumber_per_cm": 614, "bonded_neighbours_Å": {"Si72": "O60 1.65, O70 1.68, O249 1.69, O220 1.72, H270 1.75", "O189": "P188 1.52", "H270": "H271 0.87, Si72 1.75", "H271": "H270 0.87"}, "bader_charges_e": {"Si72": 3.34, "O189": -1.5, "H270": -0.41, "H271": 0.35}, "gap_eV": {"r²SCAN+rVV10": 5.38, "HSE06-D3(BJ)": 6.34}, "dipole_e_Å": -0.31}, {"state": "the path's end", "is": "a minimum", "energy_eV": 0.67, "lengths_Å": {"H271–O189": 0.99, "H270–Si72": 1.5, "H270–H271": 1.53, "O189–Si72": 3.18}, "bonded_neighbours_Å": {"Si72": "H270 1.50, O60 1.66, O220 1.74, O70 1.75, O249 1.79", "O189": "H271 0.99, P188 1.58", "H270": "Si72 1.50", "H271": "O189 0.99"}, "bader_charges_e": {"Si72": 3.27, "O189": -1.44, "H270": -0.69, "H271": 0.61}, "gap_eV": {"r²SCAN+rVV10": 5.52, "HSE06-D3(BJ)": 6.52}, "dipole_e_Å": -0.03}, {"state": "the surface after the step", "is": "a minimum", "lengths_Å": {"H270–Si72": 1.47}, "bonded_neighbours_Å": {"Si72": "H270 1.47, O60 1.68, O249 1.77, O220 1.78, O70 1.78", "H270": "Si72 1.47"}, "bader_charges_e": {"Si72": 3.25, "H270": -0.7}, "gap_eV": {"r²SCAN+rVV10": 5.39, "HSE06-D3(BJ)": 6.42}, "band_edges_from_the_vacuum_eV": {"r²SCAN+rVV10": {"highest_filled": -6.73, "lowest_empty": -1.33}, "HSE06-D3(BJ)": {"highest_filled": -7.49, "lowest_empty": -1.08}}, "dipole_e_Å": -0.05}, {"state": "the leaving gas", "is": "a molecule of PC₈H₁₉O₃", "lengths_Å": {"H271–O189": 0.96}, "bonded_neighbours_Å": {"O189": "H271 0.96, P188 1.60", "H271": "O189 0.96"}, "bader_charges_e": {"O189": -1.4, "H271": 0.61}, "homo_lumo_gap_eV": {"r²SCAN+rVV10": 6.79, "HSE06-D3(BJ)": 7.32}}], "vibrations_at_its_top": {"method": "r²SCAN+rVV10, harmonic, with imaginary wavenumbers written as negative", "moving_atoms": "C8H22O4PSi", "zero_point_energy_less_the_reactants_eV": 0.14, "wavenumbers_per_cm": [3091, 3081, 3074, 3058, 3047, 3038, 3028, 3022, 3018, 3016, 3013, 3004, 3001, 2998, 2995, 2989, 2981, 2973, 2972, 2562, 1553, 1503, 1496, 1493, 1489, 1481, 1474, 1469, 1467, 1441, 1417, 1401, 1387, 1386, 1376, 1366, 1342, 1333, 1332, 1322, 1317, 1298, 1283, 1254, 1241, 1221, 1205, 1199, 1177, 1136, 1109, 1089, 1078, 1076, 1071, 1069, 1061, 1059, 1049, 1035, 1020, 1010, 1003, 993, 955, 929, 912, 901, 854, 848, 811, 796, 779, 747, 731, 729, 629, 611, 545, 514, 486, 482, 449, 442, 392, 363, 348, 323, 308, 256, 246, 224, 196, 183, 174, 166, 140, 135, 124, 110, 104, 96, 67, 67, 55, 39, 19, -566]}, "positions_Å": {"the saddle": "O60 7.84 6.08 13.23; O70 9.56 6.86 14.90; Si72 7.96 6.36 14.84; C180 12.74 6.48 28.13; C181 11.85 7.11 27.07; C182 11.57 6.17 25.90; C183 10.80 6.83 24.77; C184 10.47 5.88 23.62; C185 9.90 6.59 22.40; C186 9.54 5.63 21.27; C187 9.21 6.36 19.97; P188 8.75 5.22 18.67; O189 8.56 5.92 17.33; O190 9.76 4.09 18.65; O191 7.36 4.68 19.18; H192 13.71 6.20 27.71; H193 12.92 7.16 28.96; H194 12.28 5.57 28.53; H195 10.90 7.42 27.51; H196 12.32 8.03 26.69; H197 11.03 5.29 26.26; H198 12.53 5.79 25.50; H199 9.87 7.26 25.16; H200 11.38 7.68 24.38; H201 9.77 5.11 23.97; H202 11.38 5.34 23.33; H203 10.65 7.31 22.04; H204 9.03 7.18 22.68; H205 10.38 4.95 21.09; H206 8.70 5.00 21.57; H207 8.38 7.06 20.11; H208 10.07 6.95 19.64; H209 6.63 4.72 18.50; O220 7.37 7.91 15.28; O249 6.51 5.65 15.34; H270 8.60 4.80 15.32; H271 8.64 5.11 16.14", "the surface after the step": "O60 7.85 6.08 13.23; O70 9.48 7.10 14.76; Si72 7.86 6.39 14.88; O220 7.28 7.92 15.57; O249 6.18 5.83 15.00; H270 8.32 5.36 15.84"}}, {"sort": "the group's replacement by the co-reactant", "equation": "C₈H₁₈O₃P* + H₂ → OctPO₃H₂ + H* (path 2 of 2)", "reacting_bonds": {"where_the_path's_search_began": "at a Si atom bonded to five O, for the first molecule that was tried", "bonds_to_form": ["H271–O189", "H270–Si72"], "bonds_to_break": ["H270–H271", "O189–Si72"]}, "outcome": "One saddle was found on the path.", "doubts": ["Some of these results are doubtful; see the notes after them."], "reference": "Its energies count from another form of the surface, 0.04 eV below the prepared one in r²SCAN+rVV10, unlike the binding's. A barrier from the bound molecule, and the rates, take each state from its own form of the surface, and the plain difference of the two states' energies is 0.04 eV smaller.", "values": [{"quantity": "barrier, from the bound molecule to the highest saddle", "eV": {"r²SCAN+rVV10": 1.81, "HSE06-D3(BJ)": 1.72, "optB88-vdW": 1.8, "rev-vdW-DF2": 1.58, "ωB97M-V": 2.1}, "agreement": "The slab's 5 methods with dispersion span 0.52 eV, or 29% of r²SCAN+rVV10's value."}, {"quantity": "energy of the highest saddle, from the reactants apart", "eV": {"r²SCAN+rVV10": 1.68, "HSE06-D3(BJ)": 1.55, "optB88-vdW": 1.6, "rev-vdW-DF2": 1.42, "ωB97M-V": 1.93}, "agreement": "The slab's 5 methods with dispersion agree on the sign, and span 0.51 eV, or 30% of r²SCAN+rVV10's value."}, {"quantity": "reaction energy with all the products on the surface, from the reactants apart", "eV": {"r²SCAN+rVV10": 0.77, "HSE06-D3(BJ)": 0.5, "optB88-vdW": 0.6, "rev-vdW-DF2": 0.5, "ωB97M-V": 0.79}, "agreement": "The slab's 5 methods with dispersion agree on the sign, and span 0.29 eV, or 38% of r²SCAN+rVV10's value."}, {"quantity": "reaction energy with the by-product in the gas, from the reactants apart", "eV": {"r²SCAN+rVV10": 2.38, "HSE06-D3(BJ)": 2.17, "optB88-vdW": 2.39, "rev-vdW-DF2": 1.94, "ωB97M-V": 2.43}, "agreement": "The slab's 5 methods with dispersion agree on the sign, and span 0.49 eV, or 21% of r²SCAN+rVV10's value."}, {"quantity": "desorption energy of the by-product, which includes the surface's relaxation afterwards, with no barrier searched for", "eV": {"r²SCAN+rVV10": 1.61, "HSE06-D3(BJ)": 1.67, "optB88-vdW": 1.79, "rev-vdW-DF2": 1.44, "ωB97M-V": 1.63}, "agreement": "The slab's 5 methods with dispersion agree on the sign, and span 0.35 eV, or 22% of r²SCAN+rVV10's value."}], "notes": ["Where two minima follow each other on the path, the saddle between them wasn't located. They can differ in conformation or in bonding."], "states": [{"state": "the saddle", "is": "a saddle", "energy_eV": 1.68, "lengths_Å": {"H271–O189": 1.27, "H270–Si72": 1.76, "H270–H271": 0.92, "O189–Si72": 3.56}, "angles_deg": {"H270–H271–O189": 176, "Si72–O189–H271": 21, "H271–H270–Si72": 127, "O189–Si72–H270": 29}, "imaginary_wavenumber_per_cm": 451, "bonded_neighbours_Å": {"Si72": "O70 1.64, O249 1.67, O60 1.67, O220 1.69, H270 1.76", "O189": "P188 1.52", "H270": "H271 0.92, Si72 1.76", "H271": "H270 0.92"}, "bader_charges_e": {"Si72": 3.33, "O189": -1.47, "H270": -0.52, "H271": 0.45}, "gap_eV": {"r²SCAN+rVV10": 5.3, "HSE06-D3(BJ)": 6.3}, "dipole_e_Å": -0.11, "other_bonds_since_the_reactants": "H179–O190 formed, and O161–H179 parted"}, {"state": "the path's end", "is": "a minimum", "energy_eV": 0.77, "lengths_Å": {"H271–O189": 0.99, "H270–Si72": 1.49, "H270–H271": 1.52, "O189–Si72": 3.22}, "bonded_neighbours_Å": {"Si72": "H270 1.49, O60 1.66, O220 1.74, O70 1.75, O249 1.78", "O189": "H271 0.99, P188 1.58", "H270": "Si72 1.49", "H271": "O189 0.99"}, "bader_charges_e": {"Si72": 3.27, "O189": -1.44, "H270": -0.69, "H271": 0.61}, "gap_eV": {"r²SCAN+rVV10": 5.6, "HSE06-D3(BJ)": 6.61}, "dipole_e_Å": 0.05}, {"state": "the surface after the step", "is": "a minimum", "lengths_Å": {"H270–Si72": 1.47}, "bonded_neighbours_Å": {"Si72": "H270 1.47, O60 1.68, O249 1.77, O70 1.77, O220 1.77", "H270": "Si72 1.47"}, "bader_charges_e": {"Si72": 3.25, "H270": -0.7}, "gap_eV": {"r²SCAN+rVV10": 5.39, "HSE06-D3(BJ)": 6.45}, "band_edges_from_the_vacuum_eV": {"r²SCAN+rVV10": {"highest_filled": -6.64, "lowest_empty": -1.25}, "HSE06-D3(BJ)": {"highest_filled": -7.44, "lowest_empty": -0.98}}, "dipole_e_Å": 0.03}], "notes_on_the_results": {"doubts": ["O189–Si72 parted between the path's start and intermediate 1, where no saddle was located, so the saddles given are those of other parts of the step.", "Intermediate 1 lies 0.57 eV above the path's start. No path up to it was converged, so a higher saddle may lie there.", "By intermediate 1, O161–H179 parted too. The energies include that."]}}], "rates": {"about": "Rates are by transition-state theory, from each named method's energies on r²SCAN+rVV10's structures, with a value for each temperature. The spread is the range of the methods' logarithms. rev-vdW-DF2 and optB88-vdW are close kin, so their agreement shows little. Gases are ideal, with their translation, rigid rotation, symmetry number and spin. Calculated vibrations are r²SCAN+rVV10's harmonic ones, of the whole molecule and of the surface's light atoms that it engages. A small imaginary one counts as real, and any under 50 cm⁻¹ is raised to that. Estimated vibrations come from a rule of ours, which turns a gas's rigid motions into soft vibrations and is fitted to calculated ones, so their prefactors are only typical ones. On 919 calculated states, most of them outside that fit, it misses the free energy's thermal part by 12% on average (about 13-fold in a rate at 280 °C), and by far more with bulky ligands, so it's shifted to match a like calculated state where there is one. Every site is taken to cover 0.2 nm², to match the calculated one, to ignore its neighbours and to trap each molecule that strikes it while it's empty. Desorption follows from that by detailed balance. “At once” marks a constant over kT/h, about 10¹³ s⁻¹, where this theory fails and no spread is given. A reaction's rate is how fast an unreacted site is converted for good, if that were its only reaction. A layer's group that leaves as a molecule counts as lost only once it's in the gas. The rate includes the wait for a molecule, so it can't exceed the collisions, and methods that all reach that limit may still differ on the barrier. Tunnelling, other conformers and a weakly bound molecule's free gliding are left out, so the spread isn't the whole error. These are single steps on an ideal face, and not rates of growth.", "celsius": [150, 250, 350, 450], "gas_pressure_Pa": 10, "log10_collisions_with_a_site_per_second": [5.3, 5.2, 5.2, 5.1], "the_whole_molecule": {"vibrations": "calculated", "entropy_of_adsorption_J_per_mol_K_at_250_C_and_1_bar": -94, "desorption": {"log10_rate_constant_per_second": {"r²SCAN+rVV10": ["at once", "at once", "at once", "at once"], "rev-vdW-DF2": ["at once", "at once", "at once", "at once"], "optB88-vdW": [12.6, 12.9, 13.1, 13.1], "HSE06-D3(BJ)": ["at once", "at once", "at once", "at once"], "ωB97M-V": ["at once", "at once", "at once", "at once"]}}, "log10_share_of_sites_taken_if_it_did_not_react": {"r²SCAN+rVV10": [-8.2, -8.4, -8.5, -8.5], "rev-vdW-DF2": [-7.9, -8.1, -8.2, -8.3], "optB88-vdW": [-7.4, -7.7, -7.9, -8.0], "HSE06-D3(BJ)": [-7.7, -8.0, -8.1, -8.2], "ωB97M-V": [-7.8, -8.0, -8.1, -8.2], "spread": [0.8, 0.7, 0.6, 0.5]}}, "reactions": [{"equation": "C₈H₁₈O₃P* + H₂ → OctPO₃H₂ + H* (path 1 of 2)", "vibrations": "calculated and estimated", "over_its_transition_state_from_the_bound_molecule": {"log10_prefactor_per_second_at_250_C": 12.2, "arrhenius_activation_energy_eV_at_250_C": {"r²SCAN+rVV10": 1.54, "rev-vdW-DF2": 1.34, "optB88-vdW": 1.47, "HSE06-D3(BJ)": 1.45, "ωB97M-V": 1.74}, "log10_rate_constant_per_second": {"r²SCAN+rVV10": [-6.1, -2.6, -0.2, 1.5], "rev-vdW-DF2": [-3.8, -0.7, 1.4, 2.9], "optB88-vdW": [-5.3, -1.9, 0.3, 2.0], "HSE06-D3(BJ)": [-5.0, -1.7, 0.5, 2.1], "ωB97M-V": [-8.6, -4.6, -1.9, 0.0], "spread": [4.8, 3.9, 3.3, 2.9]}}, "log10_reverse_rate_constant_per_second": {"r²SCAN+rVV10": [5.0, 6.4, 7.3, 8.0], "rev-vdW-DF2": [4.2, 5.7, 6.7, 7.5], "optB88-vdW": [4.0, 5.6, 6.6, 7.4], "HSE06-D3(BJ)": [3.5, 5.1, 6.2, 7.0], "ωB97M-V": [3.1, 4.8, 6.0, 6.8], "spread": [1.9, 1.6, 1.3, 1.2]}, "desorption_of_its_by_product": {"log10_prefactor_per_second_at_250_C": 21.3, "arrhenius_activation_energy_eV_at_250_C": {"r²SCAN+rVV10": 1.66, "rev-vdW-DF2": 1.48, "optB88-vdW": 1.95, "HSE06-D3(BJ)": 1.67, "ωB97M-V": 1.76}, "log10_rate_constant_per_second": {"r²SCAN+rVV10": [1.5, 5.3, 7.9, 9.7], "rev-vdW-DF2": [3.6, 7.0, 9.3, 10.9], "optB88-vdW": [-2.0, 2.5, 5.5, 7.6], "HSE06-D3(BJ)": [1.4, 5.2, 7.7, 9.6], "ωB97M-V": [0.3, 4.3, 7.0, 9.0], "spread": [5.6, 4.5, 3.8, 3.3]}}, "log10_chance_that_a_colliding_molecule_reacts_before_it_leaves": {"r²SCAN+rVV10": [-23.1, -17.3, -13.9, -12.2], "rev-vdW-DF2": [-17.6, -14.0, -12.0, -10.6], "optB88-vdW": [-24.0, -17.9, -13.9, -11.4], "HSE06-D3(BJ)": [-20.2, -15.2, -12.8, -11.2], "ωB97M-V": [-24.3, -18.4, -15.2, -13.3], "spread": [6.7, 4.4, 3.2, 2.7]}, "log10_rate_per_site_per_second_if_it_were_the_only_reaction": {"r²SCAN+rVV10": [-17.8, -12.0, -8.8, -7.0], "rev-vdW-DF2": [-12.3, -8.8, -6.9, -5.5], "optB88-vdW": [-18.7, -12.7, -8.7, -6.2], "HSE06-D3(BJ)": [-14.9, -10.0, -7.6, -6.1], "ωB97M-V": [-19.1, -13.2, -10.1, -8.2], "spread": [6.8, 4.4, 3.2, 2.7]}}, {"equation": "C₈H₁₈O₃P* + H₂ → OctPO₃H₂ + H* (path 2 of 2)", "vibrations": "calculated", "over_its_transition_state_from_the_bound_molecule": {"log10_prefactor_per_second_at_250_C": 12.6, "arrhenius_activation_energy_eV_at_250_C": {"r²SCAN+rVV10": 1.8, "rev-vdW-DF2": 1.57, "optB88-vdW": 1.79, "HSE06-D3(BJ)": 1.71, "ωB97M-V": 2.1}, "log10_rate_constant_per_second": {"r²SCAN+rVV10": [-8.9, -4.8, -2.0, 0.0], "rev-vdW-DF2": [-6.2, -2.6, -0.1, 1.6], "optB88-vdW": [-8.7, -4.7, -1.9, 0.1], "HSE06-D3(BJ)": [-7.8, -3.9, -1.3, 0.6], "ωB97M-V": [-12.4, -7.6, -4.4, -2.0], "spread": [6.2, 5.0, 4.3, 3.6]}}, "log10_reverse_rate_constant_per_second": {"r²SCAN+rVV10": [3.4, 5.1, 6.3, 7.2], "rev-vdW-DF2": [3.3, 5.0, 6.2, 7.1], "optB88-vdW": [2.4, 4.3, 5.6, 6.6], "HSE06-D3(BJ)": [1.8, 3.8, 5.2, 6.2], "ωB97M-V": [0.6, 2.9, 4.4, 5.5], "spread": [2.8, 2.2, 1.9, 1.7]}, "desorption_of_its_by_product": {"log10_prefactor_per_second_at_250_C": 21.2, "arrhenius_activation_energy_eV_at_250_C": {"r²SCAN+rVV10": 1.49, "rev-vdW-DF2": 1.32, "optB88-vdW": 1.67, "HSE06-D3(BJ)": 1.55, "ωB97M-V": 1.52}, "log10_rate_constant_per_second": {"r²SCAN+rVV10": [3.5, 6.9, 9.2, 10.8], "rev-vdW-DF2": [5.5, 8.5, 10.5, 12.0], "optB88-vdW": [1.3, 5.1, 7.7, 9.6], "HSE06-D3(BJ)": [2.8, 6.3, 8.7, 10.4], "ωB97M-V": [3.2, 6.6, 9.0, 10.6], "spread": [4.2, 3.4, 2.8, 2.4]}}, "log10_chance_that_a_colliding_molecule_reacts_before_it_leaves": {"r²SCAN+rVV10": [-22.6, -18.3, -15.6, -13.6], "rev-vdW-DF2": [-19.3, -15.9, -13.5, -11.8], "optB88-vdW": [-22.5, -17.6, -15.0, -13.1], "HSE06-D3(BJ)": [-20.8, -17.1, -14.6, -12.7], "ωB97M-V": [-25.4, -20.8, -17.7, -15.4], "spread": [6.1, 4.9, 4.2, 3.6]}, "log10_rate_per_site_per_second_if_it_were_the_only_reaction": {"r²SCAN+rVV10": [-17.4, -13.1, -10.4, -8.5], "rev-vdW-DF2": [-14.1, -10.7, -8.4, -6.7], "optB88-vdW": [-17.2, -12.4, -9.8, -7.9], "HSE06-D3(BJ)": [-15.6, -11.9, -9.4, -7.6], "ωB97M-V": [-20.1, -15.6, -12.5, -10.3], "spread": [6.0, 4.9, 4.1, 3.6]}}]}, "notes_on_the_results": {"doubts": ["The layer is crowded, in that its weakest molecule gains 0.4 eV less than a lone one in r²SCAN+rVV10. Any one molecule's loss can relieve that, so a fast loss may only thin the layer."]}, "run_times": ["r²SCAN+rVV10 relaxation, with the learned potential PET-MAD choosing the steps, 7 runs (240 to 271 atoms): 78 to 574 s each on 16 vCPUs (AMD EPYC, Intel Xeon).", "r²SCAN+rVV10 single point, with a search for lower electronic states, 14 runs (240 to 271 atoms): 77 to 307 s each on 16 vCPUs (AMD EPYC, Intel Xeon).", "r²SCAN+rVV10 relaxation of a molecule in the DFT code, with the learned potential PET-MAD choosing the steps (2 atoms): 13 s on 8 vCPUs (AMD EPYC).", "r²SCAN+rVV10 single point of a molecule in the DFT code, with a search for lower electronic states (2 atoms): 18 s on 8 vCPUs (AMD EPYC).", "search for the step's paths with the learned potential PET-MAD and D3(BJ) (271 atoms): 15,240 s on 32 vCPUs (AMD EPYC).", "r²SCAN+rVV10 search for saddles and their ends in the DFT code, with the learned potential PET-MAD choosing the steps, 2 runs (271 atoms): 1,509 to 1,690 s each on 16 vCPUs (AMD EPYC).", "r²SCAN+rVV10 relaxation of a molecule in the DFT code, with the learned potential PET-MAD choosing the steps, 2 runs (31 atoms): 96 to 134 s each on 16 vCPUs (Intel Xeon).", "r²SCAN+rVV10 single point of a molecule in the DFT code, with a search for lower electronic states, 2 runs (31 atoms): 36 to 37 s each on 16 vCPUs (AMD EPYC).", "anneals by molecular dynamics, and relaxations with a learned potential, and not DFT, 2 runs (240 atoms): 43 to 80 s each on one shared H100.", "rev-vdW-DF2 single point of a molecule in the DFT code, with a search for lower electronic states (2 atoms): 10 s on 8 vCPUs (AMD EPYC).", "optB88-vdW single point of a molecule in the DFT code, with a search for lower electronic states (2 atoms): 10 s on 8 vCPUs (AMD EPYC).", "HSE06-D3(BJ) single point of a molecule in the DFT code, with a search for lower electronic states (2 atoms): 9 s on 8 vCPUs (AMD EPYC).", "ωB97M-V single point of a molecule in the DFT code, with a search for lower electronic states (2 atoms): 25 s on 8 vCPUs (AMD EPYC).", "rev-vdW-DF2 single point of a molecule in the DFT code, with a search for lower electronic states, 2 runs (31 atoms): 25 to 69 s each on 16 vCPUs (AMD EPYC, Intel Xeon).", "optB88-vdW single point of a molecule in the DFT code, with a search for lower electronic states, 2 runs (31 atoms): 22 to 29 s each on 16 vCPUs (AMD EPYC).", "HSE06-D3(BJ) single point of a molecule in the DFT code, with a search for lower electronic states, 2 runs (31 atoms): 81 to 90 s each on 16 vCPUs (AMD EPYC, Intel Xeon).", "ωB97M-V single point of a molecule in the DFT code, with a search for lower electronic states, 2 runs (31 atoms): 103 to 255 s each on 16 vCPUs (AMD EPYC, Intel Xeon).", "rev-vdW-DF2 single point, with a search for lower electronic states, 2 runs (269 atoms): 62 to 67 s each on 16 vCPUs (AMD EPYC).", "optB88-vdW single point, with a search for lower electronic states, 2 runs (269 atoms): 77 to 87 s each on 16 vCPUs (AMD EPYC).", "HSE06-D3(BJ) single point, with a search for lower electronic states, 2 runs (269 atoms): 340 to 364 s each on 16 vCPUs (AMD EPYC).", "ωB97M-V single point, with a search for lower electronic states, 2 runs (269 atoms): 1,093 to 1,733 s each on 16 vCPUs (AMD EPYC, Intel Xeon).", "rev-vdW-DF2 single points on 4 structures in the DFT code, with a search for lower electronic states, 2 runs (271 atoms): 262 to 264 s each on 16 vCPUs (AMD EPYC).", "optB88-vdW single points on 4 structures in the DFT code, with a search for lower electronic states, 2 runs (271 atoms): 267 to 911 s each on 16 vCPUs (AMD EPYC, Intel Xeon).", "HSE06-D3(BJ) single points on 4 structures in the DFT code, with a search for lower electronic states, 2 runs (271 atoms): 1,303 to 1,508 s each on 16 vCPUs (AMD EPYC).", "ωB97M-V single points on 4 structures in the DFT code, with a search for lower electronic states (271 atoms): 4,244 s on 16 vCPUs (AMD EPYC).", "a run of the DFT code that needed more memory (271 atoms): 1,781 s on 16 vCPUs (AMD EPYC).", "ωB97M-V single points on 4 structures in the DFT code, with a search for lower electronic states (271 atoms): 3,063 s on 32 vCPUs (AMD EPYC).", "r²SCAN+rVV10 force constants by finite differences in the DFT code, 24 runs (31 to 271 atoms): 263 to 3,723 s each on 16 vCPUs (AMD EPYC, Intel Xeon).", "r²SCAN+rVV10 force constants by finite differences in the DFT code (2 atoms): 25 s on 8 vCPUs (AMD EPYC)."]}